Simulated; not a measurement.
{"formula": "BaLuFe4O7", "space_group": "P2_1", "property": "refractive index and optical absorption", "method": {"name": "r²SCAN+U by independent particles, moved to HSE06's gap, without excitons, local fields, phonons or spin–orbit coupling", "program": "dft", "known_error": "We have no test on magnets, and in our tests on 54 other crystals with direct gaps over 1.2 eV, it missed the refractive index measured below the gap by 3% on average."}, "notes": ["In a magnet one shift for all transitions is crude, and those within an ion's own shell, which colour many such crystals, are missing.", "r²SCAN puts lutetium's filled 4f level too high, so it may form the valence top here or mix into it, where a real crystal's doesn't.", "The onsets share the error of HSE06's gap. In our tests on 44 magnetic insulators of 3d metals, HSE06 missed the measured gap, mostly an edge of absorption, by 0.7 eV on average, and was usually too wide.", "Coordinates of k are in the reciprocal axes of the conventional cell.", "The remaining notes are on the crystal's structure and ground state.", "In our tests on oxides, the gap in r²SCAN with a U missed measured ones by 0.5 eV on average, and was about as often too wide as too narrow.", "r²SCAN+U can choose the wrong magnetic order, or give one to a crystal that really has none.", "With a U, an order of the d orbitals can distort a crystal far more than it really does."], "caution": "The crystal's structure or ground state is in some doubt; see the notes after the results.", "values": {"refractive_index_at_long_wavelengths": 2.09, "electronic_permittivity": 4.36, "refractive_index_at_589_nm": 2.27, "refractive_index_at_589_nm_by_polarisation": {"at 43° from c": 2.18, "at 44° from a": 2.29, "along b": 2.33}, "birefringence_at_long_wavelengths": 0.046, "birefringence_at_589_nm": 0.153, "abbe_number": null, "onset_of_direct_absorption_at_1_per_μm_eV": 2.33, "onset_above_band_gap_eV": 0.03, "onset_of_direct_absorption_at_10_per_μm_eV": 2.6, "direct_absorption_at_589_nm_per_μm": 0, "efficiency_of_an_ideal_solar_cell_0.5_μm_thick_by_direct_absorption_percent": 14.6}, "structure": {"cell": {"a": 6.248, "b": 9.087, "c": 6.257, "beta": 90.95}, "sites": [["Ba", "2a", 0.2313, 0, 0.2643], ["Lu", "2a", 0.2455, 0.7475, 0.7504], ["Fe", "2a", 0.0081, 0.1267, 0.7673], ["Fe", "2a", 0.2478, 0.3734, 0.4973], ["Fe", "2a", 0.2835, 0.3696, 0.9739], ["Fe", "2a", 0.4957, 0.1285, 0.7349], ["O", "2a", 0.0294, 0.7577, 0.4629], ["O", "2a", 0.0419, 0.2241, 0.0353], ["O", "2a", 0.2203, 0.5062, 0.742], ["O", "2a", 0.2377, 0.5046, 0.234], ["O", "2a", 0.2432, 0.9975, 0.7221], ["O", "2a", 0.438, 0.7784, 0.0482], ["O", "2a", 0.4641, 0.2243, 0.4385]], "relaxed_in": "r²SCAN+U (U = 2.5 eV on Fe)", "starting_structure": "a calculated one from the Materials Project"}, "ground_state": {"method": "r²SCAN+U", "program": "dft", "energy_above_hull_meV_per_atom": 33, "magnetic_order": "ferrimagnetic", "kind_of_order_is_decided_in_this_method": false}, "notes_on_the_results": {"notes": ["Every transition is moved up by 0.55 eV, which makes the least direct gap 2.33 eV, as in HSE06. The band gap in HSE06 is 2.30 eV, and without a phonon or the flip of a spin nothing is absorbed between the two.", "The transition across r²SCAN+U's least direct gap, at a point near k = (0.2, 0.15, −0.01), is weak: its Kane energy 2|p|²/m is 0.08 eV, as a mean over polarisations. No transition at that point up to 3.0 eV higher has a mean Kane energy of 1 eV.", "The polarisations' onsets lie close together: their spread, from where one reaches 1 per μm to where all do, is 0.04 eV.", "Up to 9 eV, the mean ε₂, smoothed by 0.1 eV, has a peak of 1.6 at 2.5 eV.", "The mean index rises by 0.0172 from 656 to 486 nm, for an Abbe number of 73.6, which doesn't count, since the crystal absorbs at or near those wavelengths.", "Sunlight (AM1.5G) offers 8.9 mA/cm² above the band gap of 2.30 eV, of which a film 500 nm thick on a mirror, with no reflection at its front, absorbs 7.9. With only the radiative loss of a perfect absorber with that gap, a film's efficiency would be 14.6%.", "The remaining notes are on the crystal's structure and ground state.", "The crystal's relaxation began in space group I-4 with 13 atoms in the primitive cell, and didn't keep that symmetry.", "The lowest calculated mixture of competing phases rests on the fitted energy of Fe, with which that metal's compounds are usually off by 0.1 eV for each of its atoms, and seldom by over 0.3. Alloys and other metal-rich compounds of Fe are left out in r²SCAN+U, and one of them might lower the mixture.", "The magnetic order is undecided, since the runs disagree on how the lowest states rank.", "Against the structure on which the magnetic orders were first compared, the lowest one's relaxation strains the crystal by up to 2.7% and shifts atoms by up to 0.19 Å."]}, "run_times": {"this_property": ["HSE06 single point with band energies (26 atoms, 24 k-points, bands at 8 k-points, spin-polarised): 3.3 min on 16 vCPUs (AMD EPYC).", "r²SCAN+U single point with independent-particle optics (26 atoms, 100 k-points, 50-point k-mesh for the optics, 279 bands, k·p interpolation between the k-points, spin-polarised): 3.7 min on 16 vCPUs (AMD EPYC).", "r²SCAN+U single point with independent-particle optics (26 atoms, 100 k-points, 1 k-point for the optics, 97 empty bands, spin-polarised): 5.1 min on 16 vCPUs (AMD EPYC).", "Together these used 3.2 vCPU-hours."]}}